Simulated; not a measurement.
{"formula": "K2BiInO4", "space_group": "P2/m", "property": "spin–orbit splittings at the band edges", "method": {"name": "r²SCAN with spin–orbit coupling", "program": "dft", "known_error": "In our tests on 11 semiconductors with no atom heavier than tellurium, r²SCAN's split-off energies were typically 5% under the measured ones (in Carrier and Wei, arXiv:cond-mat/0403409), while its gaps are usually too narrow, and its spin splittings have had only one test against measurement (Sakano et al., arXiv:1205.3005)."}, "notes": ["The bands, and so the gap, were made self-consistent with spin–orbit coupling, with no atom moved.", "The crystal has an inversion, which with time reversal keeps every level twofold, so no band's spins are split.", "Coordinates of k are in the reciprocal axes of the conventional cell.", "The remaining notes are on the crystal's structure and ground state.", "The gap of an oxide of Zn, Cd, In or tetravalent Sn in r²SCAN is often half the real one.", "With spin–orbit coupling a gap in r²SCAN is usually too narrow, so it needn't be nearer the real one than the gap without."], "values": {"r²SCAN_gap_without_the_coupling_eV": 2.03, "r²SCAN_gap_with_the_coupling_eV": 1.74, "valence_top_at": "zone-boundary point k = (0, 0.5, 0.5)", "conduction_bottom_at": "zone-boundary point k = (0, 0, 0.5)", "valence_spin_splitting_meV": 0, "valence_spin_splitting_coefficient_α_eV_Å": 0, "conduction_spin_splitting_meV": 0, "conduction_spin_splitting_coefficient_α_eV_Å": 0}, "structure": {"cell": {"a": 6.024, "b": 3.447, "c": 6.463, "beta": 107.77}, "sites": [["K", "1a", 0, 0, 0], ["K", "1e", 0.5, 0.5, 0], ["Bi", "1f", 0, 0.5, 0.5], ["In", "1g", 0.5, 0, 0.5], ["O", "2m", 0.2533, 0, 0.6961], ["O", "2n", 0.2858, 0.5, 0.3115]], "relaxed_in": "r²SCAN", "starting_structure": "a calculated one from the Alexandria database"}, "ground_state": {"method": "r²SCAN", "program": "dft", "energy_above_hull_meV_per_atom": 82, "magnetic_order": "none"}, "notes_on_the_results": {"notes": ["Without the coupling, neither edge is a threefold level that lies clear of the other bands, so no split-off energy is given."]}, "run_times": {"this_property": ["r²SCAN+SOC single point with band energies (8 atoms, 72 k-points, with a search for the band edges over many further k-points): 9 s on 16 vCPUs (AMD EPYC)."]}}